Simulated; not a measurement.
{"molecule": "Si(SiH3)F3", "what": "The cross section and rate for the ionisation of trifluoro(silyl)silane by electrons, with its polarisability, in the gas", "formula": "H3F3Si2", "ligands": {"SiH3": "silyl"}, "about": "Each species is calculated as one molecule in vacuum, in its lowest form found. Molecules are chosen to fill series, and some have never been made.", "series": ["The ions of SiF3X, in the gas", "The ions of Si(SiH3)X3, in the gas", "The ions of Si(SiH3)₄₋ₙFₙ, in the gas", "The ions of Si(SiH3)Fₙ, in the gas"], "method": {"structure": "The lowest form found of the neutral, a singlet, from starts that the learned potential OrbMol-v2 proposed. It was relaxed in ωB97X-D3(BJ), in PySCF.", "cross_section": "The binary-encounter-Bethe (BEB) model of Kim and Rudd (Phys. Rev. A 50, 3954), a formula with no fitted constant, on the binding and kinetic energies of Hartree–Fock orbitals from PySCF 2.15.1. Those are in def2-TZVP. The level with the largest share (95%) of the orbital that ωB97X-D3(BJ)'s ion lacks is moved to ωB97M-V's vertical ionisation energy, as is any that lies above that, and the others keep Hartree–Fock's energies, which are often too deep. The rates depend strongly on those levels, so they're rougher than the peak. It's the total over all the ions that a collision gives, but leaves out excitation followed by autoionisation. Orbitals of like energies are listed together. Atoms beyond Ne have that basis uncontracted, and SBKJC core potentials, after Huo and Kim (Chem. Phys. Lett. 319, 576). Ionisation from those cores is left out.", "on_G₀W₀'s_levels": "The same sum, on ωB97X-D3(BJ)'s orbitals in that basis, with their binding energies from PySCF's G₀W₀ (density-fitted, by analytic continuation), and with no level moved. Each estimates a band of the photoelectron spectrum, without spin–orbit coupling, though beyond about 20 eV a real band often breaks up into satellites. Levels that DFT puts deeper than 40 eV only keep DFT's energies, and are marked so. A level's make-up is Löwdin's, in the free atoms' orbitals.", "dipole_and_polarisability": "ωB97M-V without its VV10 term, in PySCF, with all electrons in x2c-TZVPPall and diffuse functions. The polarisability is the electronic part alone, from the dipole in small static fields."}, "checks_against_measurements": ["On 13 measured peak cross sections of main-group molecules (etchants, CO2 and halides of Si, Ga, Ge and Sn), BEB on Hartree–Fock's levels is off by a mean of 1.54 Å² (20.6%), and it misses the limits that were set beforehand (20% in values, 50% in their differences, and 85% of those with the right sign). Its mean signed error is -9.8%, and its largest is 3.71 Å². Its differences between related molecules are 38% off, and 10 of the 11 that are clearly not zero have the right sign. On those 13, BEB on G₀W₀'s levels is off by 22.7%, and misses the limits too. On 7 more (alcohols, oxides of nitrogen and C2H2), which are too few to judge, the two are off by 12.5% and 20.6%, or 16.1% and 19.5% with a rough value for SiMe4.", "The rates, and the cross sections away from the peak, aren't checked.", "On 240 measured photoelectron bands up to 20 eV, of 50 small closed-shell molecules with no metal (matched in order), G₀W₀ is off by a mean of 0.24 eV (1.6%) and at most 1.0 eV, which passes the limit of 3% that was set beforehand. On 58 measured first bands of closed shells, many with heavy atoms, G₀W₀ is off by a mean of 0.15 eV (1.3%) and at most 0.5 eV, which passes the limit of 3% that was set beforehand. Radicals' aren't checked.", "On 16 measured polarisabilities (of hydrides, halides, three metallocenes and OsO4), ωB97M-V is off by a mean of 0.31 Å³ (3.6%), which passes the limit of 6% that was set beforehand, as do its trends. It had no case like this one, so this counts as unchecked."], "vertical_ionisation_energy_eV": {"ωB97M-V": 11.8, "PBE0-D3(BJ)": 11.64, "r²SCAN-D4": 11.46, "B2GP-PLYP-D3(BJ)": 11.79, "CCSD(T)": 11.91}, "Hartree–Fock_orbitals_[binding_eV,kinetic_eV,electrons]": [[12.6, 26.3, 2, "moved to the ionisation energy"], [13.9, 14.9, 4], [17.7, 88.3, 2], [18.1, 85.2, 4], [18.9, 81.3, 4], [19.2, 59.9, 2], [20.3, 77.4, 4], [20.6, 29.6, 2], [22.6, 60.5, 2], [43.9, 102.6, 6], [716.0, 1013.4, 6]], "BEB_cross_section_Å²": {"12 eV": 0.0186, "15 eV": 0.491, "20 eV": 1.84, "30 eV": 4.81, "50 eV": 7.53, "70 eV": 8.42, "100 eV": 8.58, "200 eV": 7.31, "500 eV": 4.57, "1000 eV": 2.85}, "its_peak": {"eV": 90, "Å²": 8.6}, "BEB_rate_coefficient_for_Maxwellian_electrons_m³_per_s": {"kT = 2 eV": {"value": 6.7e-17, "with_the_methods'_highest_and_lowest_ionisation_energies": [6.5e-17, 7.7e-17]}, "kT = 3 eV": {"value": 7.8e-16, "with_the_methods'_highest_and_lowest_ionisation_energies": [7.7e-16, 8.5e-16]}, "kT = 5 eV": {"value": 6.9e-15, "with_the_methods'_highest_and_lowest_ionisation_energies": [6.8e-15, 7.2e-15]}, "kT = 10 eV": {"value": 4.6e-14, "with_the_methods'_highest_and_lowest_ionisation_energies": [4.5e-14, 4.7e-14]}}, "on_G₀W₀'s_levels": {"G₀W₀_levels_[binding_eV,kinetic_eV,electrons,make-up]": [[12.0, 32.6, 2, "49% Si 3p, 22% F 2p"], [13.5, 15.9, 4, "57% H 1s, 38% Si 3p"], [15.6, 90.4, 2, "100% F 2p"], [16.0, 85.2, 4, "96% F 2p"], [16.7, 81.7, 4, "98% F 2p"], [17.2, 65.2, 2, "76% F 2p"], [18.2, 78.1, 4, "90% F 2p"], [19.1, 38.7, 2, "39% F 2p, 28% Si 3s"], [20.3, 40.8, 2, "40% F 2p, 36% Si 3s"], [37.7, 105.7, 4, "88% F 2s"], [38.4, 97.0, 2, "82% F 2s"], [674.2, 1012.9, 6, "100% F 1s", "DFT's"]], "BEB_cross_section_Å²": {"15 eV": 0.526, "20 eV": 2.29, "30 eV": 5.63, "50 eV": 8.58, "70 eV": 9.51, "100 eV": 9.64, "200 eV": 8.17, "500 eV": 5.09, "1000 eV": 3.16}, "its_peak": {"eV": 88, "Å²": 9.69}, "BEB_rate_coefficient_for_Maxwellian_electrons_m³_per_s": {"kT = 2 eV": 7.3e-17, "kT = 3 eV": 9e-16, "kT = 5 eV": 8.1e-15, "kT = 10 eV": 5.3e-14}, "agreement": "Its first level, at 12.03 eV, is 2% above ωB97M-V's vertical ionisation energy. Its peak is 13% above that on Hartree–Fock's levels, and its rate at kT = 3 eV is 15% above theirs."}, "in_ωB97M-V": {"dipole_moment_D": 2.17, "mean_polarisability_Å³": 7.86}, "atoms_in_ωB97X-D3(BJ)_Å": "Si 0.000 0.000 0.000; Si 0.573 -0.747 -2.120; H -0.574 -1.495 -2.684; H 1.756 -1.631 -2.010; H 0.886 0.426 -2.968; F -1.254 0.973 -0.039; F -0.373 -1.201 0.969; F 1.187 0.799 0.687", "run_times": ["ωB97X-D3(BJ) relaxations of a neutral species, with its vibrations, and its single points in four functionals and with spin–orbit coupling, and its ions at that structure, its Hartree–Fock orbitals and its dipole in small fields, in PySCF (8 atoms): 294 s on 4 vCPUs (AMD EPYC).", "ωB97X-D3(BJ) single points of a neutral and its cation, with the neutral's Hartree–Fock orbitals and G0W0 levels, in PySCF (8 atoms): 28 s on 4 vCPUs (AMD EPYC)."]}